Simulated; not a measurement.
{"formula": "Pt4InB", "space_group": "C2/c", "property": "electric field gradients and quadrupole couplings", "method": {"name": "r²SCAN", "program": "dft", "known_error": "These runs use's own PAW data, which differ from the ground state's."}, "notes": ["The gradients are for atoms at rest. Vzz is the tensor's principal value of largest size. A coupling is the size of eQVzz/h, for the isotope's tabulated quadrupole moment Q (Stone, IAEA, INDC(NDS)-0833, 2021). A site's number counts its element's sites in the structure's order.", "Spin–orbit coupling is left out, which can move the gradients at and beside Pt and In. In our tests it moved some heavy elements' by next to nothing, and Bi's in Bi₂Se₃ by over half."], "caution": "Some of these results are doubtful; see the notes after them.", "structure": {"cell": {"a": 13.221, "b": 4.722, "c": 6.017, "beta": 105.23}, "sites": [["Pt", "8f", 0.0912, 0.1157, 0.9408], ["Pt", "8f", 0.1987, 0.3841, 0.6486], ["In", "4e", 0, 0.3852, 0.25], ["B", "4c", 0.25, 0.25, 0]], "relaxed_in": "r²SCAN", "starting_structure": "a calculated one from the Alexandria database"}, "values": {"sites": {"Pt1": {"Vzz_1e21_V_per_m2": 9.11, "asymmetry": 0.99}, "Pt2": {"Vzz_1e21_V_per_m2": -11.1, "asymmetry": 0.7, "Vzz_axis": "at 17° to its shortest bond (to B)"}, "In": {"Vzz_1e21_V_per_m2": -11.5, "asymmetry": 0.17, "isotope": "115In", "quadrupole_coupling_size_MHz": 216, "highest_NQR_line_MHz": 35.8}, "B": {"Vzz_1e21_V_per_m2": 0.44, "asymmetry": 0.37, "isotope": "11B", "quadrupole_coupling_size_MHz": 0.434, "highest_NQR_line_MHz": 0.222}}}, "ground_state": {"method": "r²SCAN", "program": "dft", "energy_above_hull_meV_per_atom": 78, "magnetic_order": "none"}, "notes_on_the_results": {"notes": ["By Löwdin's projections in the DFT code, Pt1's d orbitals hold 9.05 electrons, and dxy + dx²−y² − (dxz + dyz)/2 − dz² is −0.06, with z along the axis of Vzz; Pt2's d orbitals hold 8.94 electrons, and dxy + dx²−y² − (dxz + dyz)/2 − dz² is +0.11, with z along the axis of Vzz. These counts move charge from anions to cations, so they compare only between sites with like neighbours, and to about 0.03 electron. A positive imbalance makes Vzz more positive, but uneven p orbitals, which aren't counted, often outweigh it.", "The gradient at Pt1 and Pt2 is what is left of large parts that cancel.", "At In and B, a coarser mesh of k-points may change the gradient by up to a quarter, or by 0.04 × 10²¹ V/m² where it is small.", "We haven't compared a gradient at Pt1 and Pt2 with measurement, so the known error doesn't cover it.", "Where the asymmetry is near 1, Vzz's sign and axis say little."]}, "run_times": {"this_property": ["r²SCAN single point with electric field gradients (12 atoms, 1,188 k-points): 29 s on 16 vCPUs (Intel Xeon).", "r²SCAN single point with electric field gradients on a coarser k-mesh as a check (12 atoms, 512 k-points): 3.2 min on 4 vCPUs (Intel Xeon).", "r²SCAN single point (12 atoms, 512 k-points): 36 s on 16 vCPUs (Intel Xeon).", "Together these used 30 vCPU-minutes."]}}